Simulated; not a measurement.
{"formula": "MnPt", "space_group": "P4/mmm", "property": "barrier to an atom's migration", "of": {"atom": "Mn", "mechanism": "vacancy", "path": "the easiest that leads in all three directions"}, "method": {"name": "r²SCAN in a supercell, on paths from nudged elastic bands in the learned potential PET-OMat", "program": "The DFT code, with UPET 0.3.1 and ASE 3.30 for the paths"}, "notes": ["The barrier is the least energy, above the lowest form of one isolated vacancy, at which the hops that were found join into one network in three directions. The energy to make the vacancy, its binding to other defects, and zero-point motion are left out.", "The supercell has 64 atoms and repeats every 10.9 Å, with the crystal's lattice held. The vacancy is neutral, since the crystal is a metal.", "The potential's own values and the size corrections come from structures that the learned potential PET-OMat relaxed and DFT didn't. The potential was trained on PBE.", "Each energy has its own size correction, for the strain between the defect and its periodic copies, which the potential finds in a cell of 256 atoms.", "Fixed settings of the search for hops, unless a run says otherwise: BFGS relaxes the defect's forms to 0.015 eV/Å or for 150 steps, whichever comes first. A band starts with 5 to 9 images between its ends, and has springs of 1 eV/Å² and the improved tangent. FIRE moves it to 0.3 eV/Å or for 25 steps, and then, with its top image climbing and looser limits for the others, to 0.04 eV/Å or for 80 steps. A band that passes a resting place is split there. A top image that hasn't settled is then moved on its own, by BFGS. A hop is given up if its ends relax to other places, if over 0.12 eV/Å is left on its top image, or if an atom jumps over 2.2 Å between images. In a larger cell BFGS relaxes each form and saddle to 0.01 eV/Å or for 110 steps, with a saddle kept from moving along its band. Any band still running 120 minutes into the search is stopped, and so is any relaxation at 180 minutes.", "Fixed settings of DFT's correction of a hop: it takes up to 10 quasi-Newton steps, which start from the potential's force constants and move no atom over 0.2 Å. They end once the next is predicted to change the energy by under 0.02 eV, or 0.06 after the last that is allowed, and that change is added. A saddle whose first forces reach 0.15 eV/Å (rms) is also tested by a step off it, if any step is left.", "The values leave out spin–orbit coupling.", "The remaining notes are on the crystal's structure and ground state.", "r²SCAN can give a metal moments that are too large, or that the real one lacks, and can choose the wrong order.", "r²SCAN's large moments on Mn made several metals' volumes over 5% too large in our tests."], "caution": "Some of these results are doubtful; see the notes after them.", "values": {"barrier_in_all_three_directions_eV": 3.63, "hops_calculated_in_DFT": [{"between": "two Mn sites", "length_Å": 3.66, "direction": "along c", "saddle_above_the_lowest_form_eV": 3.63}], "neighbours_of_the_moving_atom": {"at_the_limiting_saddle": "4 Pt at 2.36 Å and 8 Mn at 3.32 Å", "nearest_other_atom_there": "Pt at 4.10 Å", "nearest_Pt_there_had_they_not_moved": "2.00 Å", "nearest_Pt_when_it_is_on_its_lattice_site": "8 at 2.71 Å"}, "size_correction_in_the_barrier_eV": -0.01, "by_the_learned_potential_alone": {"barrier_in_all_three_directions_eV": 3.7, "energies_along_the_limiting_hop_without_size_correction_eV": [0.0, 0.52, 1.94, 3.24, 3.71, 3.11, 1.73, 0.45, 0.0], "limiting_hop_bows_by_Å": 0.0}}, "structure": {"cell": {"a": 2.834, "c": 3.659}, "sites": [["Mn", "1a", 0, 0, 0], ["Pt", "1d", 0.5, 0.5, 0.5]], "relaxed_in": "r²SCAN", "starting_structure": "a measured one from the Crystallography Open Database"}, "ground_state": {"method": "r²SCAN", "program": "dft", "energy_above_hull_meV_per_atom": 0, "magnetic_order": "antiferromagnetic"}, "notes_on_the_results": {"notes": ["The path also needs 1 other kind of hop, with a lower saddle, which this calculation left to the potential. Only hops between Mn's own sites were tried, though in an alloy a path through another element's may be lower.", "The supercell's net moment is 4.9 μB with the vacancy at rest, and 5.1 at the saddle, where the moving Mn has 3.9. Each was started from one pattern of spins, and other states of the spins or orbitals, which weren't searched, could shift the barrier. Hops that differ only in the spins of their two sites count as one, so another of them may be lower.", "On the potential's vacancy and saddle, r²SCAN found forces of 0.07 eV/Å (rms). Relaxing them in r²SCAN moved atoms by up to 0.05 Å. That took 1 step for the vacancy and 1 step for the saddle.", "The easiest path, which crosses the crystal in the ab plane, takes 1.31 eV, by a calculation that rests partly on structures which only the potential relaxed.", "For such a defect a potential can be much farther from DFT than for a simple ion in a salt. The potential's own barrier is rough, as any over 3 eV is, since a potential learns few cells that are so squeezed. PET-OMat takes no spins as input, and learned mostly from parallel ones.", "In the supercell the potential has 0.99 eV for the saddle that limits its own easiest path, and on the same structures, with no atom moved, a second potential, MACE-MPA-0, has 0.94 eV.", "The search follows a limited number of forms and hops, and can miss a lower path. Of 4 candidate hops, 3 were followed to a saddle."]}, "run_times": {"this_property": ["The learned potential PET-OMat, relaxations and nudged elastic bands for a vacancy's hops (63 atoms, at least 3 paths, minima and saddles relaxed again with 255 atoms): 1.8 min on 16 vCPUs (AMD EPYC).", "The learned potential PET-OMat, finite-difference Hessian to precondition DFT's steps, 2 runs (63 atoms): 33 to 48 s each on 4 vCPUs (AMD EPYC).", "r²SCAN single point, 4 runs (63 atoms, 75 k-points, spin-polarised): 4.0 to 7.5 min each on 16 vCPUs (AMD EPYC), summing to 22 min.", "Together these used 6.5 vCPU-hours."]}}